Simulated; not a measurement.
{"formula": "CuRhO2", "space_group": "R-3m", "property": "point defect", "of": {"defect": "interstitial Rh"}, "method": {"name": "r²SCAN supercell at one k-point, searched from several starting structures in PBEsol, relaxed in VASP, given its energies by single points in our DFT code, corrected for its size, and set against HSE06's band edges", "program": "VASP 6.6.1 for the supercells' structures, with our DFT code for their energies, our DFT code for the band edges and the permittivity, and pydefect 0.10.1 for the correction", "known_error": "This sort of defect wasn't checked systematically, but donors' levels deeper than 0.1 eV were 0.4 eV from measured ones on average, and anion vacancies' 0.6 eV; formation energies were 0.5 eV off for Schottky and Frenkel pairs, nearly all in halides, and a like calculation of neutral oxygen vacancies was 0.8 eV off. All those tests but the oxygen vacancies' had VASP's energies for the supercells, and not our DFT code's. The cells weren't relaxed again in our DFT code, which would usually change the energies only slightly. A capture's relaxation and emission peak are more sensitive to that."}, "notes": ["Charges from +3 to −1 were calculated, in a supercell of 72 atoms whose images lie 9.6 Å apart. There, at one mean-value k-point, away from Γ, VASP relaxed 23 defect structures with PBEsol, and then, with r²SCAN, the best at each charge that the defect held. A relaxation stops, often at its first step in the second functional, once it is predicted to gain under 4 meV more in the first or 8 meV in the second, and that gain is counted. One that runs out of steps may have up to 50 meV left. The size correction (after Kumagai and Oba) uses a static permittivity of 9.2 to 12.3 by axis.", "O₂ is taken as no richer than at 1000 K and 1 bar, and all else is at 0 K.", "The remaining notes are on the crystal's structure and ground state.", "r²SCAN puts Cu's and Ag's filled d levels too high, so such a compound's gap is typically 0.8 to 1.5 eV too narrow, and can close."], "caution": "Some of these results are doubtful; see the notes after them.", "structure": {"cell": {"a": 3.085, "c": 17.024}, "sites": [["Cu", "3a", 0, 0, 0], ["Rh", "3b", 0, 0, 0.5], ["O", "6c", 0, 0, 0.1072]], "relaxed_in": "r²SCAN", "starting_structure": "a measured one from the Crystallography Open Database"}, "values": {"host_band_gap_eV": 2.25, "stable_charges": [2, 1, 0, -1], "transition_levels": [{"charges": "+2/+1", "above_valence_band_eV": 0.49, "below_conduction_band_eV": 1.76}, {"charges": "+1/0", "above_valence_band_eV": 1.15, "below_conduction_band_eV": 1.1}, {"charges": "0/-1", "above_valence_band_eV": 1.65, "below_conduction_band_eV": 0.6}], "formation_energy_with_fermi_level_at_valence_band_top_eV": {"+2": 1.93, "+1": 2.43, "0": 3.58, "-1": 5.23}, "formation_energy_with_fermi_level_in_mid_gap_eV": 3.55, "growth_for_these_energies": {"favours_the_defect": "most", "chemical_potentials_from_elements_at_0_K_eV": {"Rh": 0.0}, "in_equilibrium_with": ["elemental Rh"]}, "opposite_growth": {"chemical_potentials_from_elements_at_0_K_eV": {"Rh": -0.43}, "in_equilibrium_with": ["solid CuO from the Materials Project", "solid CuRh₂O₄ (structure by analogy)"], "adds_to_formation_energy_eV": 0.43}, "unpaired_electrons": {"+2": null, "+1": null, "0": 1, "-1": 0}, "capture_of_a_carrier": {"charge_before": 0, "captures": "hole", "zero_phonon_line_eV": 1.15, "relaxation_energy_eV": 0.03, "mean_phonon_energy_meV": null, "huang_rhys_factor": null, "classical_barrier_to_nonradiative_capture_eV": null, "emission_peak_if_radiative_eV": 1.12, "emission_width_at_300_K_eV": 0.1}}, "ground_state": {"method": "r²SCAN", "program": "our DFT code", "energy_above_hull_meV_per_atom": 0, "magnetic_order": "none"}, "notes_on_the_results": {"notes": ["Aligned by the mean electrostatic potential, HSE06's valence-band top lies 0.80 eV below r²SCAN's, and its conduction-band bottom 0.47 eV above r²SCAN's, whose gap is 0.98 eV with the supercell's settings. Unless it is said below, a deep level stays put while those edges move, so its depth changes by that edge's shift.", "The formation energies and levels are from single points in our DFT code with r²SCAN, at the same k-point, on the structures that VASP relaxed: the perfect cell's and the defect's at charges of +3, +2, +1, 0 and −1. The elements' energies are our DFT code's too, as the chemical potentials are. The structures, the spins, the orbitals that decide which states count and the relaxation that follows a capture are VASP's. So are r²SCAN's own gap and band edges above.", "At a charge of +2, with one unpaired electron and 51% of the atoms' spin on one Rh, it has 2 O at 1.95 Å, and one Cu atom has moved 2.0 Å away from it. At a charge of +1, it has 2 O at 1.93 to 1.97 Å, and one Cu atom has moved 2.2 Å away from it. At a charge of 0, with one unpaired electron and 34% of the atoms' spin on one Rh, it has 2 O at 1.94 to 1.97 Å, and one Cu atom has moved 2.2 Å away from it. At a charge of −1, it has 2 O at 1.93 to 1.96 Å, and one Cu atom has moved 2.1 Å away from it.", "At a charge of 0 the defect can capture a hole from the valence-band top, which frees 1.15 eV. The atoms then move, by 0.9 amu^½ Å in mass-weighted distance, and give 0.03 eV to phonons, so the emission peaks at 1.12 eV. They relax too little within the cell for the phonons' energy to be told from noise, but by a classical estimate the band is 0.10 eV wide at half its height at 300 K. As it came, that energy is 48 meV, for a Huang–Rhys factor of 0.7, which is only for information. The two states' parabolas cross 9.4 eV up, which is the classical barrier to capture without light. Any error in HSE06's gap passes into these energies. This isn't the light of a transition within Rh's own d or f shells, which wasn't calculated. With so little relaxation the barrier can't be told from noise either. In our tests in GaN, this method's emission peaks were 0.15 to 0.9 eV too low.", "Where Rh has a partly filled d or f shell, its levels are less sure, since r²SCAN misplaces such a shell. The spin isn't settled, since with three unpaired electrons the charge of +2 lies only about 0.01 eV higher than with one; and with two unpaired electrons the charge of +1 lies only about 0.03 eV higher than with none. At a charge of −1, besides the usual starting structures, two of the structures began with this Rh in the void that it takes at a charge of +1. In r²SCAN the best structure at −1 came from such a starting structure. At −1, r²SCAN relaxed more than one structure, and the first was kept unless another lay over 0.05 eV lower, both with and without the size correction.", "With the Fermi level at the valence-band top, the formation energy is 2.94 eV at a charge of +3. By these runs that charge is never stable, and in a larger cell the defect may not keep it.", "The level (+2/+1) lies inside r²SCAN's own valence band, and would leave the gap if it moved with that edge to HSE06's. Each charge's spin was chosen at a k-point that splits degenerate levels, and in PBEsol unless another came close there, so a higher one may be the true one. Only its likeliest places were calculated, so a lower one may have been missed. At a charge of +2, +1, 0 and −1 it has pushed one Cu so far that it may have taken that atom's site, and left that atom as the interstitial. The two may then cost less apart. Only the nearest neighbours are listed, so longer bonds may be left out."]}, "run_times": {"this_property": ["Our DFT code, r²SCAN single point (4 atoms, 256 k-points): 4 s on 4 vCPUs (AMD EPYC).", "Our DFT code, HSE06 single point with band energies (4 atoms, 432 k-points, bands at 4 k-points): 44 s on 16 vCPUs (AMD EPYC).", "Our DFT code, r²SCAN single point with band energies (4 atoms, 400 k-points, bands at 4 k-points): 6 s on 4 vCPUs (AMD EPYC).", "Our DFT code, r²SCAN DFPT Γ-point phonons, permittivity and Born charges with their ground state (4 atoms, 500 k-points, further k-points of its own for the field's response): 29 s on 4 vCPUs (Intel Xeon Platinum 8488C).", "pydefect, finite-size charge corrections, 30 runs: 2 to 4 s each on 4 vCPUs, summing to 74 s.", "Our DFT code, r²SCAN single point, 6 runs (1 k-point): from 28 s (73 atoms, charged cell) to 90 s (73 atoms, spin-polarised, charged cell) on 4 vCPUs (Intel Xeon), summing to 4.4 min.", "Its runs, timed or not, include those on the perfect crystal, and any on an element, but not those behind its hull of competing phases."]}}